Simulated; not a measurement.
{"formula": "AuIn5Se8", "space_group": "P-42m", "property": "spin–orbit splittings at the band edges", "method": {"name": "r²SCAN with spin–orbit coupling", "program": "dft", "known_error": "In our tests on 11 semiconductors with no atom heavier than tellurium, r²SCAN's split-off energies were typically 5% under the measured ones (in Carrier and Wei, arXiv:cond-mat/0403409), while its gaps are usually too narrow, and its spin splittings have had only one test against measurement (Sakano et al., arXiv:1205.3005)."}, "notes": ["The bands, and so the gap, were made self-consistent with spin–orbit coupling, with no atom moved.", "Coordinates of k are in the reciprocal axes of the conventional cell."], "caution": "Some of these results are doubtful; see the notes after them.", "structure": {"cell": {"a": 5.795, "c": 11.659}, "sites": [["Au", "1a", 0, 0, 0], ["In", "1b", 0.5, 0.5, 0.5], ["In", "4m", 0, 0.5, 0.2432], ["Se", "4n", 0.2246, 0.2246, 0.3875], ["Se", "4n", 0.2757, 0.2757, 0.8877]], "relaxed_in": "r²SCAN+rVV10", "starting_structure": "a calculated one, made by putting other elements into a structure from the Materials Project or the Crystallography Open Database and relaxing it with the learned potential PET-OMat"}, "values": {"r²SCAN_gap_without_the_coupling_eV": 0.44, "r²SCAN_gap_with_the_coupling_eV": 0.41, "valence_top_at": "near k = (0.42, 0.42, 0.5)", "conduction_bottom_at": "Γ", "valence_spin_splitting_meV": 8, "valence_spin_splitting_coefficient_α_eV_Å": 0.14, "conduction_spin_splitting_meV": 3, "conduction_spin_splitting_coefficient_α_eV_Å": 0.36}, "ground_state": {"method": "r²SCAN+rVV10", "program": "dft", "energy_above_hull_meV_per_atom": 26, "magnetic_order": "none"}, "notes_on_the_results": {"notes": ["r²SCAN's gap with the coupling, 0.41 eV, is well under HSE06's with spin–orbit coupling, 0.89, which can make the spin splittings many times too large.", "Without the coupling, neither edge is a threefold level that lies clear of the other bands, so no split-off energy is given.", "Spins at the valence edge: the band's two branches lie 8.0 meV apart. The edge lies 0.120 Å⁻¹ from A, where time reversal makes them meet, and 1.7 meV higher than the band there. Near A they part by 2αk, with a linear coefficient α of 0.14 eV Å across [0 0 1] and next to nothing along it. The two branches carry next to no spin. What they have is about 2% of a full spin, and its share on one axis, 50%, doesn't count.", "Spins at the conduction edge: the band's two branches lie 2.9 meV apart. The edge lies 0.004 Å⁻¹ from Γ, where time reversal makes them meet, and under 1 meV lower than the band there. Near Γ they part by 2αk, with a linear coefficient α of 0.36 eV Å across [0 0 1] and next to nothing along it. The spins turn the opposite way to k as k goes round the point, in Dresselhaus's pattern. Their component along any one axis makes up at most 50% of their squared length, with each direction of k weighted by its splitting squared.", "The remaining notes are on the crystal's structure and ground state.", "In r²SCAN+rVV10, a gap as narrow as this crystal's is often half the real one, or less."]}, "run_times": {"this_property": ["r²SCAN single point, 2 runs (14 atoms): 13 s (32 k-points) and 23 s (100 k-points) on 4 vCPUs (AMD EPYC).", "r²SCAN single point with band energies (14 atoms, 64 k-points, bands at 59 k-points): 28 s on 16 vCPUs (AMD EPYC).", "r²SCAN single point with band energies (14 atoms, 64 k-points, bands at 6 k-points): 23 s on 4 vCPUs (AMD EPYC).", "r²SCAN+SOC single point with band energies (14 atoms, 75 k-points, with a search for the band edges): 6.9 min on 16 vCPUs (AMD EPYC).", "Together these used 2.0 vCPU-hours."]}}